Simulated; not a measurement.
{"formula": "Cs2MgCl4", "space_group": "Pnma", "property": "dielectric response", "method": {"name": "r²SCAN perturbation theory for the field, and r²SCAN+rVV10 finite displacements for the vibrations, at 0 K", "program": "dft", "known_error": "In our tests against measurements, in r²SCAN, electronic permittivities of main-group and closed-shell compounds were typically 4% too high (65 crystals), and static ones under 20 were 4% off (85, mostly measured at room temperature)."}, "notes": ["The indices and the reflectance, at normal incidence, hold well below the gap and above the vibrations, and the polarisability is by Clausius and Mossotti's relation. A single permittivity is a mean over directions, and the single index and the reflectance follow from the mean electronic permittivity. The principal indices are listed lowest first, and the birefringence is their spread.", "Tensors have x along a and y in the plane of a and b, and a Born tensor is that of the atom at its site's listed position, with a row for each direction of the field. An element's sites are numbered in the structure's order.", "The listed frequencies are harmonic, at Γ and transverse, with each degenerate set given once. Stability away from Γ wasn't calculated.", "The remaining notes are on the crystal's structure and ground state.", "A real form can lie above another if it is made at high pressure or temperature. DFT can also misrank two forms, as r²SCAN puts rutile above anatase, and hcp Co above bcc.", "The gap of a halide in r²SCAN+rVV10 is typically 25 to 35% too narrow, by our tests."], "caution": "The crystal's structure or ground state is in some doubt; see the notes after the results.", "values": {"static_permittivity": 7.17, "electronic_permittivity": 2.47, "ionic_permittivity": 4.7, "refractive_index": 1.57, "principal_refractive_indices": [1.567, 1.568, 1.583], "birefringence": 0.016, "reflectance_below_the_gap": 0.05, "electronic_polarisability_Å3_per_formula_unit": 18.3, "static_permittivity_tensor": [[5.45, 0, 0], [0, 8.18, 0], [0, 0, 7.89]], "electronic_permittivity_tensor": [[2.5, 0, 0], [0, 2.46, 0], [0, 0, 2.46]], "born_charges_e": [{"site": "Cs1", "mean": 1.29, "tensor": [[1.37, 0, -0.02], [0, 1.2, 0], [-0.02, 0, 1.29]]}, {"site": "Cs2", "mean": 1.3, "tensor": [[1.34, 0, -0.01], [0, 1.31, 0], [0, 0, 1.24]]}, {"site": "Mg", "mean": 1.78, "tensor": [[1.83, 0, 0.03], [0, 1.78, 0], [0.03, 0, 1.73]]}, {"site": "Cl1", "mean": -1.09, "tensor": [[-1.41, 0, 0], [0, -0.91, 0], [0, 0, -0.94]]}, {"site": "Cl2", "mean": -1.1, "tensor": [[-1.0, 0, -0.13], [0, -0.96, 0], [-0.13, 0, -1.33]]}, {"site": "Cl3", "mean": -1.09, "tensor": [[-1.07, -0.09, 0.07], [-0.1, -1.21, 0.18], [0.06, 0.18, -0.99]]}], "infrared_active_frequencies_cm-1": [27, 28, 28, 36, 49, 52, 59, 60, 70, 74, 77, 77, 86, 87, 94, 100, 104, 113, 120, 141, 142, 142, 150, 152, 272, 273, 377, 383, 384, 391, 398], "permittivity_that_each_adds": [0.15, 0.42, 0.78, 0.62, 0.0, 0.01, 0.13, 0.6, 0.1, 0.15, 0.07, 0.34, 0.28, 0.05, 0.12, 0.37, 0.04, 0.01, 0.0, 0.05, 0.03, 0.03, 0.0, 0.07, 0.0, 0.0, 0.09, 0.09, 0.1, 0.0, 0.01], "other_optical_frequencies_cm-1": [22, 23, 24, 26, 27, 35, 37, 38, 41, 43, 44, 47, 48, 49, 54, 55, 56, 62, 64, 66, 70, 72, 76, 77, 78, 82, 85, 96, 96, 103, 106, 110, 114, 114, 139, 140, 142, 143, 147, 154, 156, 272, 273, 372, 378, 384, 384, 384, 390, 396], "highest_polar_longitudinal_frequency_cm-1": 409}, "structure": {"cell": {"a": 9.783, "b": 7.346, "c": 12.96}, "sites": [["Cs", "4c", 0.0234, 0.25, 0.1749], ["Cs", "4c", 0.3628, 0.25, 0.9046], ["Mg", "4c", 0.2673, 0.25, 0.5776], ["Cl", "4c", 0.0032, 0.25, 0.9015], ["Cl", "4c", 0.1881, 0.25, 0.4087], ["Cl", "8d", 0.1722, -0.0049, 0.6534]], "relaxed_in": "r²SCAN+rVV10", "starting_structure": "a measured one from the Crystallography Open Database"}, "ground_state": {"method": "r²SCAN+rVV10", "program": "dft", "energy_above_hull_meV_per_atom": 30, "magnetic_order": "none"}, "notes_on_the_results": {"notes": ["Of the 4.70 that the ions add to the mean permittivity, 0.78 comes from the vibration at 28 cm⁻¹ (kinetic energy 89% Cl and 10% Cs), 0.62 from that at 36 cm⁻¹ (78% Cs and 20% Cl) and 0.60 from that at 60 cm⁻¹ (83% Cl and 16% Cs). The lowest vibration that adds 0.1 or more is at 27 cm⁻¹ (92% Cs), and adds 0.15. The polar vibrations' mean frequency, weighted by what each adds and taken over inverse squares, is 42 cm⁻¹.", "The lowest optical vibration's kinetic energy is 72% Cs and 25% Cl, and the highest one's 66% Mg and 34% Cl.", "The structure's symmetry forbids piezoelectricity.", "The remaining notes are on the crystal's structure and ground state.", "Another structure of this formula, one built by analogy with a form of Cs₂CaCl₄, in space group I4/mmm, lies 28 meV per atom below the crystal."]}, "run_times": {"this_property": ["r²SCAN+rVV10 finite-difference Γ-point phonons with their ground state (28 atoms, 12 k-points): 2.3 min on 16 vCPUs (AMD EPYC).", "r²SCAN DFPT permittivity and Born charges with their ground state (28 atoms, 12 k-points, further k-points of its own for the field's response): 33 s on 16 vCPUs (AMD EPYC).", "Together these used 46 vCPU-minutes."]}}